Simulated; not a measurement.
{"formula": "V3Cr2Mn", "space_group": "P4/mmm", "property": "magnetocrystalline anisotropy and orbital moments", "method": {"name": "r²SCAN with spin–orbit coupling, in the projected form, by second variation, summed by tetrahedra", "program": "dft", "known_error": "On 20 ferromagnetic metals in our tests, given their measured structures and orders, it had the measured easy direction for 16 and the anisotropy constant within a factor of two for 10, but another order can reverse its sign. r²SCAN has no unique form for spins that can tilt. On 60 random magnets with small cells, in the DFT code but with smearing, older PAW data and coarser k-meshes, the spin–orbit part in its multicollinear form, which we trust less, differed from the projected form's by a median of 21%, and had the other sign for 6. In the projected form, second variation came within 10% of self-consistent runs for 56 of the 58 of those that had both."}, "notes": ["In the calculated order, spins are opposed in all of the Cr–V2 pairs at 2.54 Å and in all of the Mn–V2 pairs at 2.55 Å. An element's sites are numbered as they come in the structure. The real crystal's pattern can be another.", "The anisotropy is for 0 K, and includes the dipolar energy. We haven't tested the orbital moments against measurements.", "The remaining notes are on the crystal's structure and ground state.", "r²SCAN puts the magnetic metals Cr, Fe and Co too low in energy beside many of their compounds, so one that has been made can seem unstable, most of all where that element is among its competing phases.", "r²SCAN can give a metal moments that are too large, or that the real one lacks, and can choose the wrong order."], "values": {"anisotropy_constant_MJ_per_m3": -0.12, "anisotropy_energy_meV_per_magnetic_atom": -0.0098, "easy_plane_at_right_angles_to": "c", "direction_is_clear_of_the_k_point_error": true, "field_that_turns_it_out_of_the_plane_T": 1.4, "spin_magnetisation_T": 0.22, "orbital_moments_μB": {"spins along c": {"V1": -0.014, "V2": -0.02, "Cr": -0.007, "Mn": 0.011}, "spins along a": {"V1": -0.015, "V2": -0.021, "Cr": -0.007, "Mn": 0.011}}}, "structure": {"cell": {"a": 2.944, "c": 8.814}, "sites": [["V", "1a", 0, 0, 0], ["V", "2g", 0, 0, 0.3325], ["Cr", "2h", 0.5, 0.5, 0.168], ["Mn", "1d", 0.5, 0.5, 0.5]], "relaxed_in": "r²SCAN", "starting_structure": "a calculated one from the Open Quantum Materials Database"}, "ground_state": {"method": "r²SCAN", "program": "dft", "energy_above_hull_meV_per_atom": 15, "magnetic_order": "ferrimagnetic"}, "notes_on_the_results": {"notes": ["Spin–orbit coupling is added to the collinear state by second variation. In r²SCAN the spin moments within atomic spheres are V1 −1.06, V2 −1.38, Cr 1.74, Mn 2.20 μB. The magnetic atoms are taken to be those of V1, V2, Cr and Mn.", "The spins lie in the plane at right angles to c. Along c they cost 0.0098 meV per magnetic atom more, so K = −0.123 MJ/m³, to within about 0.012 from the k-points and how they are summed.", "In meV per magnetic atom, the energy along a less that along c is made of −0.0081 from spin–orbit coupling in second variation with smearing, −0.0019 from removing the smearing and +0.0002 from the dipolar fields between the atoms (without a sample's shape). Half the change in each element's spin–orbit energy is V −0.0023, Cr −0.0029, Mn −0.0030. That splits what two elements cause together equally between them, and would add up to the first part if second order were exact.", "Orbital moments are means over a site's atoms, projected on orthogonalised (Löwdin) atomic orbitals, in second variation, and positive where parallel to the atom's spin.", "As a magnet it has no easy axis, and so no magnetic hardness.", "The dipolar part is summed over the spin density of the run without spin–orbit coupling. It leaves out each atom's field on itself, taking an atom to be all the points that lie nearest to it. With touching spheres as the atoms, it would be +0.0003 meV per magnetic atom, in place of +0.0002.", "In its projected form, r²SCAN sees the spin density only along the direction that is being tested, so a tilt of the spins away from that direction has no exchange field.", "The finest k-mesh has 3,888 points. The directions' energies are summed on it by tetrahedra, which have no smearing but converge more slowly with the k-mesh. The density, the spin and orbital moments and the elements' shares have a Gaussian smearing of 0.1 eV. The PAW data and the cutoff, of 528 eV, are the defaults of the DFT code."]}, "run_times": {"this_property": ["r²SCAN single point (6 atoms, 486 k-points, spin-polarised): 18 s on 4 vCPUs (Intel Xeon).", "NumPy and SciPy, dipolar sum over the spin density: 4 s on 4 vCPUs (Intel Xeon).", "r²SCAN single point with force-theorem magnetic anisotropy, continued from the converged state (6 atoms, 486 k-points, 3,888-point k-mesh for the non-self-consistent bands, spin-polarised): 2.1 min on 4 vCPUs (Intel Xeon).", "Together these used 10 vCPU-minutes."]}}